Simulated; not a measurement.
{"formula": "YbTcRhSi2", "space_group": "I-4m2", "property": "orbital make-up of the electronic states", "method": {"name": "r²SCAN, with Löwdin's projections of the states", "program": "our DFT code", "known_error": "In our tests on 61 crystals, our DFT code and VASP agreed within 0.05 eV on a centre and 1 point on a share nine times in ten, but another choice of orbitals often changes a share by 10 to 60% of itself, and typically moves a centre by 0.1 eV, or by 0.3 for an early metal's d and 0.7 for a metal's p."}, "notes": ["Our DFT code projects the states on free atoms' orbitals, made orthogonal by Löwdin's method, and our own script averages over energy, so counts and shares are approximate.", "A shell's centre is the mean energy of the middle 80% of its filled states, over all its element's atoms, and its marks are the means around their 10% and 90% points. Its count includes its share of the bonds, so a formally empty shell has one too.", "Energies are from the Fermi level, and states are counted down to −12 eV, or −17 for Yb 5d and Si 3p. A shell may have gaps between its marks, so its centre is a mean and needn't be a level. Weight in a distant band can pull a mark far out, and the centre too.", "Densities of states are of both spins, and are converged to about 5%, except beside narrow peaks and in dips. Those at the Fermi level are averaged over about 0.1 eV, so beside a steep edge they take in its tail.", "The rest of the states lies in shells that aren't named, such as most elements' outer s, or in no orbital, as between the atoms. Most metals' empty p shells aren't projected on, so their neighbours' counts and shares take in part of that weight.", "The d shell of Yb is wide enough to take in part of the neighbours' states, so its weight in the filled states and at the Fermi level can be too high.", "These states are calculated without spin–orbit coupling, which would split Yb 4f.", "The remaining notes are on the crystal's structure and ground state.", "r²SCAN binds trivalent Yb too weakly, by about 0.6 eV for each Yb atom beyond its usual error, and divalent YbCl₂ by 0.4, in our tests against measurement. It also puts Yb's filled 4f levels too high, which narrows the gap of a compound of divalent Yb or closes it."], "caution": "The crystal's structure or ground state is in some doubt; see the notes after the results.", "structure": {"cell": {"a": 4.183, "c": 9.592}, "sites": [["Yb", "2a", 0, 0, 0], ["Tc", "2c", 0, 0.5, 0.25], ["Rh", "2d", 0, 0.5, 0.75], ["Si", "4e", 0, 0, 0.3682]], "relaxed_in": "r²SCAN", "starting_structure": "a calculated one from the Open Quantum Materials Database"}, "values": {"filled_shells": {"Yb 5d": {"electrons_per_atom": 1.8, "centre_eV": -3.93, "lower_mark_eV": -9.1, "upper_mark_eV": -0.6}, "Yb 4f": {"electrons_per_atom": 13.6, "centre_eV": -0.6, "lower_mark_eV": -0.9, "upper_mark_eV": -0.3}, "Tc 4d": {"electrons_per_atom": 6.4, "centre_eV": -2.12, "lower_mark_eV": -5.0, "upper_mark_eV": -0.5}, "Rh 4d": {"electrons_per_atom": 8.4, "centre_eV": -3.01, "lower_mark_eV": -5.1, "upper_mark_eV": -1.1}, "Si 3p": {"electrons_per_atom": 2.7, "centre_eV": -3.51, "lower_mark_eV": -5.9, "upper_mark_eV": -1.2}}, "states_at_the_fermi_level_per_eV_per_atom": null, "mean_states_per_eV_per_atom_in_ranges_from_the_fermi_level": {"−1.5 to 0 eV": 2.47, "−0.3 to 0 eV": 1.36, "0 to 0.3 eV": 0.58, "0 to 1.5 eV": 0.39}, "shares_at_the_fermi_level_percent": {"Yb 4f": 66, "Tc 4d": 13, "Yb 5d": 6, "Si 3p": 6, "Rh 4d": 5, "the rest": 3}, "states_at_the_fermi_level_per_eV_per_atom_of_its_element": null}, "ground_state": {"method": "r²SCAN", "program": "our DFT code", "energy_above_hull_meV_per_atom": 0, "magnetic_order": "antiferromagnetic", "kind_of_order_is_decided_in_this_method": false}, "notes_on_the_results": {"notes": ["No value is given for the states at the Fermi level, since the states vary too steeply with energy there for an average to describe them.", "Within 1.5 eV of the Fermi level the density of states, per eV and atom and averaged over about 0.1 eV, is highest (7.34) at −0.70 eV. It stays above half of that from −0.83 to −0.53 eV. Within 1.5 eV of the Fermi level it is lowest (0.29) at +1.25 eV.", "The remaining notes are on the crystal's structure and ground state.", "The magnetic order is undecided, since the lowest states are too close to rank with confidence. DFT often gives a metal weak moments that the real one lacks, so this one's may not be real.", "Spin–orbit coupling takes the ground state's largest spin moment from 0.30 to 0.20 μB."]}, "run_times": {"this_property": ["Our DFT code, r²SCAN single point with density of states (10 atoms, 9×9×9 k-mesh, 17×17×17 k-mesh for the density of states, spin-polarised): 7.3 min on 32 vCPUs (Intel Xeon)."]}}